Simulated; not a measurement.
{"formula": "Mg5Ag6Ga", "space_group": "Immm", "property": "relaxed structure and formation energy", "method": {"name": "r²SCAN", "program": "dft", "known_error": "On alloys and other crystals with few anions or none in our tests, it missed measured formation enthalpies by 0.05 eV per atom and volumes by 1.5% on average. Its competing phases and elements may have used any of our builds. Put on one zero, their energies agreed within 0.13 meV per atom in nine of ten, but about one magnetic run in fifty ended in another state."}, "notes": ["A learned potential took the relaxation's first steps, and DFT finished it. No distortion of lower symmetry was looked for, except any that an order of spins or orbitals brings, so the crystal may be unstable against one.", "The hull is built from a list of measured and predicted phases of these elements, in the same method. Most of those were relaxed by a learned potential and then loosely by DFT, which in a few left the potential's cell as it was.", "In our tests the cohesive energies of 22 transition metals missed by 0.4 eV per atom on average, and a compound carries its elements' errors in proportion.", "The states at the Fermi level are averaged over about 0.1 eV.", "A label such as Mg1 counts that element's sites, in the structure's order.", "The formation energy is relative to hcp Mg, fcc Ag and α-Ga.", "Our list of phases has no other structure of this formula, so none was compared."], "structure": {"cell": {"a": 4.61, "b": 6.666, "c": 13.811}, "sites": [["Mg", "2a", 0, 0, 0], ["Mg", "4i", 0, 0, 0.328], ["Mg", "4j", 0.5, 0, 0.1649], ["Ag", "4h", 0, 0.2377, 0.5], ["Ag", "8l", 0, 0.2566, 0.1629], ["Ga", "2d", 0.5, 0, 0.5]], "relaxed_in": "r²SCAN", "before_relaxation": {"source": "a calculated one from the Alexandria database", "space_group": "Immm", "cell": {"a": 4.624, "b": 6.858, "c": 13.774}, "sites": [["Mg", "2a", 0, 0, 0], ["Mg", "4i", 0, 0, 0.3292], ["Mg", "4j", 0.5, 0, 0.1642], ["Ag", "4h", 0, 0.239, 0.5], ["Ag", "8l", 0, 0.2559, 0.1643], ["Ga", "2d", 0.5, 0, 0.5]]}}, "values": {"formation_energy_eV_per_atom": -0.18, "energy_above_hull_meV_per_atom": 3, "cohesive_energy_eV_per_atom": 2.56, "band_gap_eV": 0.0, "states_at_fermi_level_per_eV_per_atom": 0.26, "unenhanced_sommerfeld_coefficient_mJ_per_K2_per_mol_of_atoms": 0.61, "density_g_per_cm3": 6.56, "volume_Å3_per_atom": 17.68, "magnetic_order": "none", "dimensions_of_bonding": 3, "is_polar": false, "nearest_neighbours_Å": {"Ag–Ga": 2.77, "Mg–Ag": 2.82}, "neighbours": {"Mg1": "8 Ag (4 at 2.83 and 4 at 2.89 Å) and 4 Mg at 3.24 Å", "Mg2": "8 Ag (4 at 2.82, 2 at 2.85 and 2 at 2.86 Å), 4 Mg (2 at 3.22 and 2 at 3.33 Å) and 2 Ga at 3.31 Å", "Mg3": "8 Ag (6 at 2.87 and 2 at 2.88 Å) and 6 Mg (2 at 3.22, 2 at 3.24 and 2 at 3.33 Å)", "Ag1": "2 Ga at 2.80 Å, 6 Mg (2 at 2.86, 2 at 2.87 and 2 at 2.89 Å) and 5 Ag (1 at 3.17 and 4 at 3.22 Å)", "Ag2": "1 Ga at 2.77 Å, 7 Mg at 2.82 to 2.88 Å and 6 Ag at 3.22 to 3.42 Å", "Ga": "8 Ag (4 at 2.77 and 4 at 2.80 Å) and 6 Mg (4 at 3.31 and 2 at 3.33 Å)"}, "lowest_mixture_of_other_formulas": [{"formula": "MgAg", "space_group": "Pm-3m", "share_of_atoms": 0.583, "formation_energy_eV_per_atom": -0.211, "structure_is_from": "the Materials Project"}, {"formula": "MgAgGa", "space_group": "P-62m", "share_of_atoms": 0.25, "formation_energy_eV_per_atom": -0.156, "structure_is_by_analogy": true}, {"formula": "MgAg3", "space_group": "Cmcm", "share_of_atoms": 0.167, "formation_energy_eV_per_atom": -0.13, "structure_is_by_analogy": true}], "energy_above_that_mixture_meV_per_atom": 3}, "notes_on_the_results": {"notes": ["The relaxed crystal is itself among the listed phases, one from Alexandria.", "No lower state came from starting with parallel spins."]}, "run_times": {"relaxation_and_ground_state": ["The learned potential PET-MAD, first guess at the structure, which DFT may not use (12 atoms): 10 s on 4 vCPUs (AMD EPYC).", "r²SCAN single point, 4 runs (12 atoms): from 10 s (144 k-points, light settings) to 19 s (144 k-points, spin-polarised, light settings) on 4 vCPUs (AMD EPYC), summing to 62 s.", "r²SCAN single point (12 atoms, 432 k-points): 11 s on 16 vCPUs (AMD EPYC).", "r²SCAN relaxation, 2 runs (12 atoms, 5 steps): 13 s (200 k-points) and 15 s (432 k-points) on 16 vCPUs (AMD EPYC).", "r²SCAN single point with band energies (12 atoms, 192 k-points, bands at 175 k-points): 11 s on 16 vCPUs (AMD EPYC).", "Together these used 18 vCPU-minutes."]}}